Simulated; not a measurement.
{"formula": "LiSn(CO3)(PO4)", "space_group": "P2_1/m", "property": "Mössbauer parameters", "of": {"nucleus": "119Sn"}, "method": {"name": "r²SCAN", "program": "dft", "known_error": "In our tests its isomer shifts missed 27 measured ones by 0.12 mm/s on average, and its splittings were typically a quarter off, and too large for tin(II)."}, "notes": ["The parameters are for atoms at rest. Velocities are for the γ ray of 23.87 keV. The splitting has the sign of eQVzz, for the excited level's tabulated quadrupole moment Q of −132 mb (Stone, IAEA, INDC(NDS)-0833, 2021).", "The isomer shift is against CaSnO₃ or SnO₂, from the density at the nucleus by a straight line that is fitted to the measured shifts of 27 sites. How well it ranks similar crystals hasn't been tested.", "Spin–orbit coupling is left out, which can move the gradients at and beside Sn. In our tests it moved some heavy elements' by next to nothing, and Bi's in Bi₂Se₃ by over half.", "The remaining notes are on the crystal's structure and ground state.", "The gap in r²SCAN is typically 20 to 30% too narrow, by our tests."], "caution": "The crystal's structure or ground state is in some doubt; see the notes after the results.", "values": {"sites": {"Sn": {"isomer_shift_mm_per_s": -0.1, "quadrupole_splitting_mm_per_s": 0.73, "Vzz_1e21_V_per_m2": -8.15, "asymmetry": 0.7, "Vzz_axis": "at 26° to its shortest bond (to O)"}}}, "structure": {"cell": {"a": 5.012, "b": 6.457, "c": 8.599, "beta": 95.2}, "sites": [["Li", "2e", 0.1554, 0.25, 0.1025], ["Sn", "2e", 0.7805, 0.25, 0.6769], ["C", "2e", 0.6169, 0.25, 0.9466], ["P", "2e", 0.2577, 0.25, 0.4162], ["O", "2e", 0.1078, 0.25, 0.5614], ["O", "2e", 0.4641, 0.25, 0.8149], ["O", "2e", 0.5585, 0.25, 0.4685], ["O", "2e", 0.5327, 0.25, 0.0763], ["O", "2e", 0.8785, 0.25, 0.9238], ["O", "4f", 0.1848, 0.0654, 0.3067]], "relaxed_in": "r²SCAN", "starting_structure": "a calculated one from the Materials Project"}, "ground_state": {"method": "r²SCAN", "program": "dft", "energy_above_hull_meV_per_atom": 48, "magnetic_order": "none"}, "notes_on_the_results": {"notes": ["By Löwdin's projections, Sn's valence shell holds 0.77 s and 1.34 p electrons, of which the p orbital along the axis of Vzz holds 0.46 electrons, and the two across it 0.44 each on average. These counts move charge from anions to cations, so they compare only between sites with like neighbours, and to about 0.03 electron. In our tests an imbalance of under 0.2 electron followed the gradient poorly. In a few test crystals an s electron was worth about +3.6 mm/s of shift, and a p electron −0.4.", "The remaining notes are on the crystal's structure and ground state.", "The crystal's relaxation moved far from the starting structure.", "Learned potentials relaxed some other structures of this formula and put them higher, and DFT didn't calculate them, so one may still be lower."]}, "run_times": {"this_property": ["r²SCAN single point with electric field gradients (22 atoms, 144 k-points): 13 s on 16 vCPUs (Intel Xeon).", "r²SCAN single point (22 atoms, 144 k-points): 26 s on 16 vCPUs (Intel Xeon).", "Together these used 10 vCPU-minutes."]}}